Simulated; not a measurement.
{"solid": "Ir3Si4", "about": "A crystal that was tested as a rival to conductors in their atomic layer deposition. It may be unstable, or no solid at these temperatures. It was relaxed from a database's structure, with no shaking. No other forms were searched, so this needn't be the lowest or the usual one.", "method": "Plane-wave PAW DFT, with no Hubbard U or spin–orbit coupling. rev-vdW-DF2 made the structures, and the other functionals are single points on those. Each energy had a search for lower electronic states, and is extrapolated to no smearing. optB88-vdW is close kin to rev-vdW-DF2, so their agreement shows little, and RPBE has no dispersion, which leaves layered and molecular crystals strained or unbound. Every functional's thermal terms come from rev-vdW-DF2's harmonic phonons (by phonopy), at a fixed volume, with no electronic, magnetic or configurational entropy. Melting, sublimation and other changes of phase are ignored.", "lab_check": "Against 26 measured enthalpies of formation of silicides and aluminides, the mean absolute error was 0.032 eV an atom (5.9% of the mean size) in rev-vdW-DF2, 0.046 (8.6%) in r²SCAN+rVV10, 0.049 (9.1%) in optB88-vdW and 0.026 (4.8%) in RPBE. In rev-vdW-DF2, 226 differences between them of over 0.1 eV an atom (0.29 on average) were 15% off, and 100% had the right sign. So rev-vdW-DF2 met our pass mark (0.07 eV an atom and 15%, with differences under 50% off and 85% right in sign). Other solids weren't checked.", "formation_in_eV_an_atom": {"from": "solid Ir and solid Si", "static_energy": {"rev-vdW-DF2": -0.615, "r²SCAN+rVV10": -0.695, "optB88-vdW": -0.567, "RPBE": -0.641}, "agreement_on_that": "The methods agree on the sign, and range over 0.13 eV an atom, or 20% of their mean.", "enthalpy_at_298_K": {"rev-vdW-DF2": -0.615, "r²SCAN+rVV10": -0.696, "optB88-vdW": -0.568, "RPBE": -0.642}, "free_energy_at_200_°C": {"rev-vdW-DF2": -0.613, "r²SCAN+rVV10": -0.693, "optB88-vdW": -0.565, "RPBE": -0.639}, "free_energy_at_300_°C": {"rev-vdW-DF2": -0.612, "r²SCAN+rVV10": -0.693, "optB88-vdW": -0.564, "RPBE": -0.638}, "free_energy_at_400_°C": {"rev-vdW-DF2": -0.612, "r²SCAN+rVV10": -0.692, "optB88-vdW": -0.564, "RPBE": -0.638}}, "in_rev-vdW-DF2": {"space_group": "Pnma (62)", "volume_in_Å³_an_atom": 14.7, "shortest_distances_in_Å": {"Ir–Ir": 2.918, "Ir–Si": 2.325, "Si–Si": 2.628}, "structure": {"cell": {"a_Å": 18.992, "b_Å": 3.726, "c_Å": 5.818, "alpha": 90.0, "beta": 90.0, "gamma": 90.0}, "fractional_positions": "Si 0.4504 0.2500 0.4719; Si 0.5496 0.7500 0.5281; Si 0.0496 0.7500 0.9719; Si 0.9504 0.2500 0.0281; Si 0.9092 0.2500 0.5756; Si 0.0908 0.7500 0.4244; Si 0.5908 0.7500 0.0756; Si 0.4092 0.2500 0.9244; Si 0.2695 0.2500 0.2144; Si 0.7305 0.7500 0.7856; Si 0.2305 0.7500 0.7144; Si 0.7695 0.2500 0.2856; Si 0.1438 0.2500 0.8885; Si 0.8562 0.7500 0.1115; Si 0.3562 0.7500 0.3885; Si 0.6438 0.2500 0.6115; Ir 0.8263 0.2500 0.8931; Ir 0.1737 0.7500 0.1069; Ir 0.6737 0.7500 0.3931; Ir 0.3263 0.2500 0.6069; Ir 0.6762 0.2500 0.0004; Ir 0.3238 0.7500 0.9996; Ir 0.8238 0.7500 0.5004; Ir 0.1762 0.2500 0.4996; Ir 0.5312 0.2500 0.8043; Ir 0.4688 0.7500 0.1957; Ir 0.9688 0.7500 0.3043; Ir 0.0312 0.2500 0.6957"}, "phonons": {"atoms_in_the_supercell": 112, "highest_in_cm⁻¹_with_no_LO–TO_splitting": 482, "zero_point_energy_in_eV_an_atom": 0.046, "entropy_at_298_K_in_J/K_a_mole_of_formula_units": 184.2}}, "run_times": ["rev-vdW-DF2 relaxation of a crystal (28 atoms): 16 s on 16 vCPUs (AMD EPYC).", "rev-vdW-DF2 single point, with a search for lower electronic states (28 atoms): 45 s on 16 vCPUs (AMD EPYC).", "r²SCAN+rVV10 single point, with a search for lower electronic states (28 atoms): 64 s on 16 vCPUs (AMD EPYC).", "optB88-vdW single point, with a search for lower electronic states (28 atoms): 46 s on 16 vCPUs (AMD EPYC).", "RPBE single point, with a search for lower electronic states (28 atoms): 41 s on 16 vCPUs (AMD EPYC).", "rev-vdW-DF2 forces for phonopy's finite displacements, in the DFT code (112 atoms): 1,577 s on 16 vCPUs (AMD EPYC)."]}